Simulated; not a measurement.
{"formula": "NaCaSiO3(OH)", "space_group": "P2_1", "property": "lattice thermal conductivity", "of": {"temperature_K": 300}, "method": {"name": "the phonons' Boltzmann equation with three-phonon, four-phonon and isotope scattering, and wave-like tunnelling between branches, on forces from r²SCAN", "program": "The DFT code, and phono3py 4.13, with our own scripts for the force constants, the four-phonon rates and the isotopes' scattering", "known_error": "In our test of r²SCAN near 300 K on 44 crystals that are bonded in three dimensions, it lay typically 13% above single crystals' measured values and 50% above polycrystals', and one in ten was off by a factor of 2. None of those was a metal or a magnet, or held hydrogen. Our first tests had four-phonon rates from the quartic constants alone. With this record's method, on r²SCAN's or r²SCAN+rVV10's forces from the DFT code, 68 crystals' conductivities near 300 K lay a median of 12% above their measured values, and missed them by a factor of 1.3 on average. Most of those have no molecular ion."}, "notes": ["The conductivity is a mean over directions, for the perfect lattice as it is at 0 K, whether or not that survives to this temperature.", "The force constants were fitted to the forces in 142 randomly displaced supercells, with Born charges found by perturbation theory with r²SCAN.", "The strongest bonds set the cubic forces' share, which says little of a loosely held atom.", "The carriers' medians are weighted by the heat that each mode carries, and that of the free path needn't be the product of the other two. These medians follow whichever modes still carry the heat, so more scattering can raise them.", "Branches are counted from the lowest at each wavevector.", "The phonons' mesh has 567 wavevectors, and a listed mode's share of the heat is that of all its equivalent wavevectors together. The modes nearest Γ also stand for the longer waves that the mesh misses, so their shares, and those of the lowest frequencies, depend on the mesh. The four-phonon rates are sampled at random, so the lifetime and share of a mode that is scattered mostly that way can be far off.", "Tunnelling between branches is in the conductivity, and is left out of the shares of the heat and of the medians.", "Hydrogen's zero-point motion is large, and its effect on the force constants is left out. In our test, r²SCAN gave LiH 1.5 times its measured conductivity, and NaH 3 times a pressed pellet's.", "An element's sites are numbered in the order in which the structure lists them.", "Wavevectors q are in the reciprocal axes of the conventional cell.", "The remaining notes are on the crystal's structure and ground state.", "The gap in r²SCAN is typically 20 to 30% too narrow, by our tests."], "values": {"conductivity_W_per_m_K": 3.0, "conductivity_by_axis_W_per_m_K": {"a": 2.4, "b": 3.9, "c": 2.6}, "principal_conductivities_W_per_m_K": [2.4, 2.7, 3.9], "isotopically_pure_conductivity_W_per_m_K": 3.0, "conductivity_in_100_nm_grains_W_per_m_K": 2.5, "conductivity_by_axis_within_one_100_nm_grain_W_per_m_K": {"a": 1.9, "b": 3.3, "c": 2.1}, "frequency_below_which_heat_is_carried_in_100_nm_grains_cm-1": {"50%": 106, "90%": 288}, "percent_of_heat_by_the_lowest_three_branches_in_100_nm_grains": 49, "lattice_thermal_diffusivity_mm2_per_s": 1.3, "isochoric_heat_capacity_MJ_per_m3_K": 2.33, "heat_carriers": {"median_free_path_nm": null, "median_speed_km_per_s": 3.4, "median_lifetime_ps": null, "percent_of_heat_capacity_that_carries_half_the_heat": null}, "frequency_below_which_heat_is_carried_cm-1": {"50%": 73, "90%": 251}, "percent_of_heat_by_frequency_cm-1": {"0 to 50": 30, "50 to 100": 28, "100 to 150": 14, "150 to 200": 11, "200 to 250": 6, "250 to 300": 3, "300 to 350": 2, "350 to 400": 1, "over 400": 5}, "percent_of_heat_by_branch": {"1": 23, "2": 22, "3": 14, "4": 3, "5": 3, "6": 4, "7 to 48": 32}, "modes_that_carry_the_most_heat": [{"branch": 2, "at": "q = (1/9, 0, −1/9)", "equivalent_wavevectors": 2, "frequency_cm-1": 33, "speed_km_per_s": 4.0, "lifetime_ps": null, "percent_of_heat": null}, {"branch": 1, "at": "q = (0, 1/7, 0)", "equivalent_wavevectors": 2, "frequency_cm-1": 28, "speed_km_per_s": 4.1, "lifetime_ps": null, "percent_of_heat": null}, {"branch": 2, "at": "q = (0, 1/7, 0)", "equivalent_wavevectors": 2, "frequency_cm-1": 31, "speed_km_per_s": 4.6, "lifetime_ps": null, "percent_of_heat": null}, {"branch": 3, "at": "q = (1/9, 0, −1/9)", "equivalent_wavevectors": 2, "frequency_cm-1": 56, "speed_km_per_s": 6.8, "lifetime_ps": null, "percent_of_heat": null}, {"branch": 3, "at": "q = (0, 0, 1/9)", "equivalent_wavevectors": 2, "frequency_cm-1": 54, "speed_km_per_s": 6.9, "lifetime_ps": null, "percent_of_heat": null}, {"branch": 3, "at": "q = (0, 1/7, 0)", "equivalent_wavevectors": 2, "frequency_cm-1": 50, "speed_km_per_s": 7.1, "lifetime_ps": null, "percent_of_heat": null}, {"branch": 1, "at": "q = (1/9, 1/7, −1/9)", "equivalent_wavevectors": 4, "frequency_cm-1": 39, "speed_km_per_s": 3.8, "lifetime_ps": null, "percent_of_heat": null}, {"branch": 1, "at": "q = (0, 0, 1/9)", "equivalent_wavevectors": 2, "frequency_cm-1": 32, "speed_km_per_s": 4.1, "lifetime_ps": null, "percent_of_heat": null}], "heat_capacity_weighted_anharmonic_linewidth_percent_of_frequency": 3.7, "cubic_forces_at_classical_thermal_displacements_percent_of_harmonic": 16, "four_phonon_percent_of_heat_carrying_phonons_scattering": 25, "tunnelling_percent_of_conductivity": 21}, "structure": {"cell": {"a": 5.4, "b": 7.033, "c": 5.453, "beta": 116.46}, "sites": [["Na", "2a", 0.1376, 0, 0.2572], ["Ca", "2a", 0.504, 0.2516, -0.007], ["H", "2a", 0.4603, 0.268, 0.4639], ["Si", "2a", 0.1566, 0.5116, 0.3737], ["O", "2a", 0.1755, 0.0024, 0.802], ["O", "2a", 0.2651, 0.5047, 0.7032], ["O", "2a", 0.2885, 0.6928, 0.2884], ["O", "2a", 0.2888, 0.315, 0.2948]], "relaxed_in": "r²SCAN", "starting_structure": "a measured one from the Crystallography Open Database"}, "ground_state": {"method": "r²SCAN", "program": "dft", "energy_above_hull_meV_per_atom": 0, "magnetic_order": "none"}, "notes_on_the_results": {"notes": ["The isotopes' scattering is by Tamura's formula, with each atom's density of modes from our own sum over 20,833 wavevectors, in place of phono3py's widths.", "The four-phonon rates are our own sum of the golden rule. Beside the quartic constants, their amplitude has the cubic ones in second order, which cancel much of the quartic term where stiff bonds swing.", "Resonances, which the three-phonon rates already count, are subtracted from the four-phonon ones, and a rate that then falls below zero is set to zero.", "The direction of the lowest principal value lies 9° from a.", "In a piezoelectric crystal single modes' lifetimes are sensitive to the dynamical quadrupoles, which are left out. So the listed modes have no lifetimes or shares of the heat, and only the speed is given for the carriers.", "The conductivity would be 34% higher without four-phonon scattering, and unchanged in the relaxation-time approximation.", "Our own correction for the longest sound waves, which phono3py's mesh samples poorly, gives 12% of the conductivity.", "The grains' walls are taken to scatter every phonon. The conductivity in grains includes 0.63 W/(m K) of tunnelling, which was calculated again with the walls' scattering added to the modes' widths. The values by axis within one grain include tunnelling.", "Tunnelling isn't calculated again for the mean values without four-phonon scattering and with one isotope of each element, but is held at 0.62 W/(m K).", "By the fitted force constants, the lowest optical mode at Γ is 96 cm⁻¹, with 78% of its kinetic energy on Na and 16% on O (12% on O1); and the lowest mode of the waves that double the cell, at q = (1/2, 0, 0), is 61 cm⁻¹, with 46% of its kinetic energy on O (22% on O3 and 21% on O4), 33% on Na and 17% on Ca. A mode can be low because its atoms are heavy, so these shares needn't show which atom is held most loosely.", "A separate calculation of its harmonic spectrum, by frozen waves, found no imaginary mode at its own wavevectors."]}, "run_times": {"this_property": ["Drawing of randomly displaced supercells: 3 s on 4 vCPUs (Intel Xeon).", "r²SCAN single point, 118 runs: from 4 s (64 atoms, 6 k-points) to 13 s (80 atoms, 2×2×2 k-mesh) on 16 vCPUs (AMD EPYC), summing to 16 min.", "r²SCAN single point, 28 runs: from 14 s (48 atoms, 6 k-points) to 21 s (48 atoms, 2×2×2 k-mesh) on 4 vCPUs (AMD EPYC), summing to 8.0 min.", "r²SCAN DFPT permittivity and Born charges with their ground state (16 atoms, 48 k-points, further k-points of its own for the field's response): 13 s on 16 vCPUs (AMD EPYC).", "phono3py and our own script, phonon Boltzmann transport with three-phonon scattering and randomly sampled four-phonon processes, after a fit of force constants to given forces (16 atoms, 567 three-phonon q-points): 21 min on 16 vCPUs (Intel Xeon).", "Together these used 10 vCPU-hours."]}}